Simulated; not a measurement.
{"formula": "TaMn4Al", "space_group": "F-43m", "property": "Bader charges", "method": {"name": "r²SCAN, with Bader's analysis of the density", "program": "our DFT code", "known_error": "In our tests on over 100 crystals, our DFT code's and VASP's mean charges of an element differed by 0.01 e in the median, and by about 0.3 e at most, in perchlorates, where our DFT code's match a calculation with all the electrons."}, "notes": ["A Bader charge is not an oxidation state: in a salt it's usually smaller, and in an alloy it also counts how the atoms share the space.", "Our own script averages the atoms' charges, and gives any maximum of the density on a bond between two like atoms of a non-metal or metalloid to those atoms.", "Electrons between the atoms, as in an electride, count as an atom's unless the density has a maximum there.", "The values leave out spin–orbit coupling.", "The remaining notes are on the crystal's structure and ground state.", "r²SCAN can give a metal moments that are too large, or that the real one lacks, and can choose the wrong order."], "caution": "The crystal's structure or ground state is in some doubt; see the notes after the results.", "values": {"mean_charges_e": {"Ta": 0.69, "Mn": -0.42, "Al": 0.98}, "mean_basin_volumes_Å3": {"Ta": 16.1, "Mn": 13.3, "Al": 10.3}}, "structure": {"cell": {"a": 6.827}, "sites": [["Ta", "4a", 0, 0, 0], ["Mn", "16e", 0.6237, 0.6237, 0.6237], ["Al", "4c", 0.25, 0.25, 0.25]], "relaxed_in": "r²SCAN", "starting_structure": "a calculated one from the Alexandria database"}, "ground_state": {"method": "r²SCAN", "program": "our DFT code", "energy_above_hull_meV_per_atom": 87, "magnetic_order": "antiferromagnetic"}, "notes_on_the_results": {"notes": ["The remaining notes are on the crystal's structure and ground state.", "In its magnetic order, a distortion strains the crystal by up to 0.8% and shifts atoms by up to 0.03 Å, which is averaged out in the structure that is given."]}, "run_times": {"this_property": ["Our DFT code, r²SCAN single point with Bader charges (12 atoms, 500 k-points, spin-polarised): 36 s on 16 vCPUs (AMD EPYC)."]}}